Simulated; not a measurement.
{"title": "Oxidant's insertion, on α-cristobalite SiO₂(101) with 4.9 single silanols per nm²: first GaEt₃ binds at O–H and loses Et as C₂H₆; and in this step H₂O₂ puts one oxygen into the grafted atom's bond to Et", "sort": "oxidant's insertion", "process": "Steps of this sort occur in a co-reactant's half-cycle of atomic layer deposition. These molecules and this surface are one of many combinations that were calculated for comparison, and need not be a working process.", "equation": "O–GaEt₂* + H₂O₂ → O–GaEt(OEt)* + H₂O", "notation": "A star marks what is bound to the surface. The atoms before a grafted atom count the surface's hydrogens that its ligands have taken, and it may be bonded to more. Et is ethyl.", "surface": "α-cristobalite SiO₂(101) with 4.9 single silanols per nm², carrying the product of O–H* + GaEt₃ → O–GaEt₂* + C₂H₆. Its Ga atom is bonded to one O and one OH of the face's own", "molecules": ["GaEt₃, triethylgallium (TEGa)", "H₂O₂, hydrogen peroxide"], "series": [{"series": "on several surfaces: first GaEt₃ binds at X–H and loses Et as C₂H₆; and in this step H₂O₂ puts one oxygen into the grafted atom's bond to Et", "what_changes": "the surface", "here": "α-cristobalite SiO₂(101) with 4.9 single silanols per nm²"}, {"series": "on α-cristobalite SiO₂(101) with 4.9 single silanols per nm²: first MEt₃ binds at O–H and loses Et as C₂H₆; and in this step H₂O₂ puts one oxygen into the grafted atom's bond to Et", "what_changes": "the central atom M", "here": "Ga"}, {"series": "on α-cristobalite SiO₂(101) with 4.9 single silanols per nm²: first GaL₃ binds at O–H and loses L as HL; and in this step H₂O₂ puts one oxygen into the grafted atom's bond to L", "what_changes": "the ligand L", "here": "Et"}, {"series": "on α-cristobalite SiO₂(101) with 4.9 single silanols per nm²: first GaEt₃ binds at O–H and loses Et as C₂H₆; and in this step a molecule puts one oxygen into the grafted atom's bond to Et", "what_changes": "the molecule", "here": "H₂O₂"}], "method": {"slab": "The slab was cut from the bulk crystal, with two sheets of tetrahedra. Its lowest layers are held at the bulk's places, and their cut bonds are capped with H. Its top was annealed with the learned potential PET-MAD-S 1.6, and r²SCAN+rVV10 then chose among several forms. The cell has r²SCAN+rVV10's own lattice constants. For this record DFT relaxed all but the 40 held atoms of the slab's 126 (GaSi₃₂C₄H₂₅O₆₄), in a periodic cell of 12.86 by 12.86 Å at 99° (1.63 nm²) that is 25 Å high. Any DFT that went into making the slab beforehand, as for its lattice constants, was done in our DFT code, another plane-wave PAW code.", "dft": "Plane-wave PAW DFT in VASP 6.6.1, with a cutoff of 500 eV, the Γ point alone, Gaussian smearing of 0.01 eV and a dipole correction. Each gas is one molecule in a box, at the same cutoff. The PAW datasets are VASP's C_GW_new, Ga_d, H_GW, O_GW_new and Si, whose projectors are applied in real space on slabs. Structures were converged on r²SCAN+rVV10's own forces, to 0.03 eV/Å unless a doubt says otherwise, by our optimiser, in which a learned potential only chooses the next point. Each energy is then a single point from a fresh start, with its total moment held at a whole number. Where a closed shell on a slab had orbitals that polarise easily, or a narrow gap, a start with opposed moments was tried too, and a triplet if that won, if the gap was narrow or, in r²SCAN+rVV10, if one atom had filled and empty levels close together. A molecule with a small gap was tried at other total moments. Other methods began from r²SCAN+rVV10's moments, and on a slab kept an open shell's total. The lowest state is given, and that search can miss a lower one. The values in HSE06-D3(BJ), rev-vdW-DF2 and RPBE are such single points on r²SCAN+rVV10's structures, and not those methods' own minima or saddles. RPBE has no dispersion term, so can put a state that dispersion binds, as it does a large adsorbed molecule, far too high. Short launches in RPBE start each run, seed its spins, and print the charges of r²SCAN+rVV10's orbitals, which they then hold still. Their energies and forces, of which VASP can warn, aren't used.", "search": "Paths were searched with the potential PET-MAD (PET-MAD-S 1.6, learned from r²SCAN without spin), with D3(BJ) added. From 2 choices of reacting atoms it relaxed 224 poses with the bonds half made, tried to climb from 35 of them to saddles, and drove the bonds from 52 other starts, and found 3 paths, repeats included. A second learned potential made 184 further searches for saddles and relaxed 200 poses of the adsorbed gas. 4 of the lowest paths were then tried in DFT. The record gives one that runs downhill from the gas if there is one, and otherwise the lowest, preferring those without side reactions. Each saddle has a negative curvature in DFT, and was followed down on both sides. A lower path, or another reaction altogether, may exist. Any barrier between the gas and the path's start wasn't searched for in DFT.", "clusters": "A value “on a cluster” is the slab's in HSE06-D3(BJ), plus the named method's less HSE06-D3(BJ)'s on C3H19GaO5Si2, which is cut from each structure around the reacting atoms, with H on its 8 cut bonds. A gas is its own cluster. Those runs are PySCF's, all-electron and scalar-relativistic (X2C), with density fitting and no counterpoise correction. The functionals are in x2c-TZVPPall with added diffuse functions, and the VV10 and rVV10 terms are evaluated on densities that were converged without them. Whatever the cluster leaves out, such as most of a molecule's binding by dispersion, stays the hybrid's. As a test of the cut, the change from r²SCAN+rVV10 to HSE06-D3(BJ) in the reaction energy differs by 0.01 eV between cluster and slab, or 0% of that value. In six other cases, ωB97M-V's values on a cluster lay a mean 0.07 eV (6%) from its values on the whole slab in our DFT code, mostly binding more, and 0.19 eV (25%) for one adsorption.", "zero_point_terms": "They are harmonic, from the vibrations of 18 atoms at and around the reacting bonds, with all the others held. Each is for r²SCAN+rVV10's own states, and needn't suit a method whose value is between others. DFT's are from central differences of 0.03 Å, which soften the turning of an X–H, so that a free H₂'s or HF's reads up to about 200i cm⁻¹. "}, "known_errors": ["This sort of step hasn't been checked against measurements. Where 17 of our saddles' energies from the gas were set against experiments, mostly for small molecules on silicon and metals, r²SCAN+rVV10 was off by 0.38 eV on average (70% of their mean size), and too low in 16. On the same structures the error was 0.30 eV (55%) in rev-vdW-DF2, 0.28 eV (51%) in RPBE. These checks, and any counts of repeated searches, are from calculations in our DFT code, another code. On our DFT code's structures for 81 cases, VASP's barriers and energies differed from that code's by a mean 0.016 eV in r²SCAN+rVV10 (1.4% of their mean size), by 0.009 eV or less in HSE06-D3(BJ) and RPBE (under 1%), and by 0.031 eV in rev-vdW-DF2 (3%). In the 38 quickest of 64 cases that were repeated whole, r²SCAN+rVV10's values differed by a median 0.013 eV (1%). But three of those searches ended with another path or site, and had values up to fourfold, or 1.5 eV, apart.", "In 97 random steps of this kind, searched with one potential, a second search with twice the tries found a path more than 0.1 eV lower, or one with no barrier, in 16, where barriers averaged 0.9 eV. Three slower ones hadn't ended, and neither search can find a mechanism that wasn't among its routes.", "In our DFT code, a finer k-mesh moved barriers and reaction energies by under 0.01 eV on average (under 1%), and by 0.17 eV at most.", "Energies are electronic ones, extrapolated to no smearing, with no zero-point, thermal or entropy terms and no spin–orbit coupling. They hold for this slab and coverage, and the slab's size wasn't varied for this case."], "doubts": ["Some of these results are doubtful; see the notes after them."], "reacting_bonds": {"site_and_mechanism": "with the oxygen entering the bond", "bonds_to_form": ["Ga112–O127", "C114–O127", "H129–O128"], "bonds_to_break": ["Ga112–C114", "O127–O128", "O127–H129"]}, "outcome": "One saddle was found on the path. The path's largest rise is from the path's start to the products apart.", "values": [{"quantity": "barrier, for a later part of the step", "definition": "The energy of the saddle less that of the path's start.", "eV": {"r²SCAN+rVV10": 0.8, "HSE06-D3(BJ)": 0.79, "rev-vdW-DF2": 0.72, "RPBE": 0.58, "ωB97M-V on a cluster": 0.86}, "agreement": "The slab's 3 methods with dispersion span 0.08 eV, or 10% of r²SCAN+rVV10's value.", "zero_point_term_to_add_eV": {"r²SCAN+rVV10": -0.14}}, {"quantity": "saddle's energy from the gas, for a later part of the step", "definition": "The energy of the saddle less that of the reactants apart. It's negative where the saddle lies below the gas's level.", "eV": {"r²SCAN+rVV10": -3.74, "HSE06-D3(BJ)": -3.66, "rev-vdW-DF2": -3.51, "RPBE": -3.14, "ωB97M-V on a cluster": -3.63}, "agreement": "The slab's 3 methods with dispersion agree on the sign, and span 0.23 eV, or 6% of r²SCAN+rVV10's value. RPBE, without dispersion, has the same sign as r²SCAN+rVV10.", "zero_point_term_to_add_eV": {"r²SCAN+rVV10": 0.01}}, {"quantity": "reverse barrier, for a part of the step", "definition": "The energy of the saddle less that of the path's end.", "eV": {"r²SCAN+rVV10": 0.11, "HSE06-D3(BJ)": 0.13, "rev-vdW-DF2": 0.09, "RPBE": 0.15, "ωB97M-V on a cluster": 0.18}, "agreement": "The slab's 3 methods with dispersion span 0.04 eV, or 36% of r²SCAN+rVV10's value.", "zero_point_term_to_add_eV": {"r²SCAN+rVV10": -0.09}}, {"quantity": "largest rise", "definition": "Each method's own largest rise from one state to a later one, between the reactants and the products, among the states that it calculated. In r²SCAN+rVV10 it's from the path's start to the products apart.", "eV": {"r²SCAN+rVV10": 0.89, "HSE06-D3(BJ)": 0.85, "rev-vdW-DF2": 0.78, "RPBE": 0.58, "ωB97M-V on a cluster": 0.86}, "agreement": "The slab's 3 methods with dispersion span 0.11 eV, or 12% of r²SCAN+rVV10's value.", "zero_point_term_to_add_eV": {"r²SCAN+rVV10": -0.16}}, {"quantity": "adsorption energy", "definition": "The energy of the adsorbed complex less that of the reactants apart. It's negative where the gas binds. The value includes a change of the surface's own, in which O104–Ga112 parted. Only places near the reacting sites were searched.", "eV": {"r²SCAN+rVV10": -0.88, "HSE06-D3(BJ)": -0.8, "rev-vdW-DF2": -0.76, "RPBE": -0.39, "ωB97M-V on a cluster": null}, "agreement": "The slab's 3 methods with dispersion agree on the sign, and span 0.12 eV, or 14% of r²SCAN+rVV10's value. RPBE, without dispersion, has the same sign as r²SCAN+rVV10.", "zero_point_term_to_add_eV": {"r²SCAN+rVV10": 0.07}}, {"quantity": "reaction energy", "definition": "The energy of the products apart less that of the reactants apart. It's negative where the step releases energy. The surface after was relaxed from this path's end, and may not be in its lowest form.", "eV": {"r²SCAN+rVV10": -3.66, "HSE06-D3(BJ)": -3.61, "rev-vdW-DF2": -3.45, "RPBE": -3.29, "ωB97M-V on a cluster": -3.67}, "agreement": "The slab's 3 methods with dispersion agree on the sign, and span 0.21 eV, or 6% of r²SCAN+rVV10's value. RPBE, without dispersion, has the same sign as r²SCAN+rVV10.", "zero_point_term_to_add_eV": {"r²SCAN+rVV10": -0.01}}, {"quantity": "reaction energy to the lowest product found", "definition": "The same equation's energy, to the lowest product of a separate search over sites and conformers, which a learned potential proposed and DFT relaxed. No path to that product was calculated. This case's series take this value. Its route or site, before it relaxed: with the oxygen entering the bond. In it Ga112 is bonded to O98, O127, C114 and O104; C121 is bonded to H125, H126, O127 and C120; O127 is bonded to C121 and Ga112.", "eV": {"r²SCAN+rVV10": -3.89, "HSE06-D3(BJ)": -3.87, "rev-vdW-DF2": -3.72, "RPBE": -3.56}, "agreement": "The slab's 3 methods with dispersion agree on the sign, and span 0.17 eV, or 4% of r²SCAN+rVV10's value. RPBE, without dispersion, has the same sign as r²SCAN+rVV10."}, {"quantity": "reaction energy before anything leaves", "definition": "The energy of the path's end less that of the reactants apart.", "eV": {"r²SCAN+rVV10": -3.85, "HSE06-D3(BJ)": -3.79, "rev-vdW-DF2": -3.6, "RPBE": -3.29, "ωB97M-V on a cluster": -3.81}, "agreement": "The slab's 3 methods with dispersion agree on the sign, and span 0.25 eV, or 6% of r²SCAN+rVV10's value. RPBE, without dispersion, has the same sign as r²SCAN+rVV10.", "zero_point_term_to_add_eV": {"r²SCAN+rVV10": 0.1}}, {"quantity": "desorption energy of what leaves", "definition": "The energy of the products apart less that of the path's end. It includes the surface's relaxation afterwards, and no barrier to it was searched for.", "eV": {"r²SCAN+rVV10": 0.19, "HSE06-D3(BJ)": 0.19, "rev-vdW-DF2": 0.15, "RPBE": 0.0, "ωB97M-V on a cluster": 0.14}, "agreement": "The slab's 3 methods with dispersion agree on the sign, and span 0.04 eV, or 21% of r²SCAN+rVV10's value.", "zero_point_term_to_add_eV": {"r²SCAN+rVV10": -0.11}}], "notes": ["No rate is given, since the barrier or the vibrations that were calculated don't support one.", "ωB97M-V on a cluster gave no energy for the adsorbed complex. That calculation wasn't run.", "HSE06-D3(BJ)'s exact exchange is on VASP's coarser grid (PRECFOCK = Fast). "], "states": {"about": "All of these are r²SCAN+rVV10's, unless a key names another method. An atom's number is its place in the cell, and a bonded neighbour is any atom within about 1.3 times the sum of the covalent radii, which at a saddle can be a mere contact. Energies count from the surface before the step, with any arriving gas far away. An imaginary wavenumber is from DFT's curvature along a direction that the optimiser's model gave, so its size is roughly a lower limit. Stiff vibrations are the harmonic ones above 1300 cm⁻¹, of the atoms around the reacting bonds alone. A slab's gap and edges are those of the whole thin slab at its k-points, surface states and underside included, so they aren't the material's own. Where a molecule has no bound empty level, its LUMO is a state of its box. The dipole is the whole cell's, and is positive where its positive end is on top. Bader's charges are from VASP's smooth valence density, in basins that critic2 found, and in tests lay up to 0.23 e from those of our DFT code (about 6% of Si's, and 10% of H's). ", "in_order": [{"state": "the surface before the step", "is": "a minimum", "lengths_Å": {"Ga112–C114": 1.96}, "bonded_neighbours_Å": {"Ga112": "O98 1.90, O104 2.25, C114 1.96, C121 1.96", "C114": "H119 1.09, H118 1.10, C113 1.53, Ga112 1.96"}, "bader_charges_e": {"Ga112": 1.44, "C114": -0.32}, "gap_eV": {"r²SCAN+rVV10": 4.67, "HSE06-D3(BJ)": 5.45}, "band_edges_from_the_vacuum_eV": {"r²SCAN+rVV10": {"highest_filled": -6.14, "lowest_empty": -1.47}, "HSE06-D3(BJ)": {"highest_filled": -6.72, "lowest_empty": -1.28}}, "dipole_e_Å": 0.04}, {"state": "the arriving gas", "is": "a molecule of H₂O₂", "lengths_Å": {"H129–O128": 1.88, "O127–O128": 1.45, "O127–H129": 0.97}, "stiff_vibrations_per_cm": [1327, 1430, 3727, 3729], "bonded_neighbours_Å": {"O127": "H129 0.97, O128 1.45", "O128": "H130 0.97, O127 1.45", "H129": "O127 0.97"}, "bader_charges_e": {"O127": -0.61, "O128": -0.62, "H129": 0.61}, "homo_lumo_gap_eV": {"r²SCAN+rVV10": 5.93, "HSE06-D3(BJ)": 7.35}}, {"state": "the adsorbed complex", "is": "a minimum off the path, the lowest that was found with the gas whole, which may lie at another site", "energy_eV": -0.88, "lengths_Å": {"H129–O128": 1.93, "O127–O128": 1.45, "O127–H129": 1.0, "O127–Ga112": 2.09, "H129–O104": 1.62}, "bonded_neighbours_Å": {"O104": "H108 0.96, Si81 1.64", "Ga112": "O98 1.90, O127 2.09, C121 1.96, C114 1.97", "O127": "H129 1.00, O128 1.45, Ga112 2.09", "O128": "H130 0.98, O127 1.45", "H129": "O127 1.00"}, "bader_charges_e": {"O104": -1.46, "Ga112": 1.46, "O127": -0.79, "O128": -0.64, "H129": 0.75, "sum over the atoms from the gas": 0.0}, "gap_eV": {"r²SCAN+rVV10": 4.46, "HSE06-D3(BJ)": 5.23}, "dipole_e_Å": -0.01, "other_bonds_since_the_reactants": "O104–Ga112 parted"}, {"state": "the path's start", "is": "a minimum", "energy_eV": -4.54, "lengths_Å": {"Ga112–O127": 2.05, "C114–O127": 1.47, "H129–O128": 2.77, "Ga112–C114": 3.13, "O127–O128": 2.86, "O127–H129": 0.97}, "bonded_neighbours_Å": {"Ga112": "O98 1.84, O128 1.86, O127 2.05, C121 1.94", "C114": "H118 1.09, H119 1.09, O127 1.47, C113 1.50", "O127": "H129 0.97, C114 1.47, Ga112 2.05", "O128": "H130 0.97, Ga112 1.86", "H129": "O127 0.97"}, "bader_charges_e": {"Ga112": 1.67, "C114": 0.41, "O127": -1.18, "O128": -1.32, "H129": 0.64, "sum over the atoms from the gas": -1.22}, "gap_eV": {"r²SCAN+rVV10": 5.85, "HSE06-D3(BJ)": 6.66}, "dipole_e_Å": 0.22, "other_bonds_since_the_reactants": "Ga112–O128 formed, and O104–Ga112 parted"}, {"state": "the saddle", "is": "a saddle", "energy_eV": -3.74, "lengths_Å": {"Ga112–O127": 1.92, "C114–O127": 1.43, "H129–O128": 1.15, "Ga112–C114": 2.97, "O127–O128": 2.33, "O127–H129": 1.31}, "angles_deg": {"C114–Ga112–O127": 23, "O128–O127–Ga112": 57, "H129–O127–Ga112": 75, "Ga112–C114–O127": 32, "O128–O127–C114": 134, "H129–O127–C114": 124, "O127–O128–H129": 21, "O127–H129–O128": 141}, "imaginary_wavenumber_per_cm": 673, "bonded_neighbours_Å": {"Ga112": "O98 1.82, O127 1.92, O128 2.06, C121 1.94", "C114": "H119 1.10, H118 1.10, O127 1.43, C113 1.51", "O127": "C114 1.43, Ga112 1.92", "O128": "H130 0.98, H129 1.15, Ga112 2.06", "H129": "O128 1.15"}, "bader_charges_e": {"Ga112": 1.64, "C114": 0.53, "O127": -1.2, "O128": -1.33, "H129": 0.64}, "gap_eV": {"r²SCAN+rVV10": 5.44, "HSE06-D3(BJ)": 6.43}, "dipole_e_Å": 0.1, "other_bonds_since_the_reactants": "O104–Ga112 parted"}, {"state": "the path's end", "is": "a minimum", "energy_eV": -3.85, "lengths_Å": {"Ga112–O127": 1.84, "C114–O127": 1.42, "H129–O128": 0.99, "Ga112–C114": 2.88, "O127–O128": 2.5, "O127–H129": 1.81}, "bonded_neighbours_Å": {"Ga112": "O98 1.84, O127 1.84, O128 2.14, C121 1.94", "C114": "H119 1.10, H118 1.10, O127 1.42, C113 1.52", "O127": "C114 1.42, Ga112 1.84", "O128": "H130 0.98, H129 0.99, Ga112 2.14", "H129": "O128 0.99"}, "bader_charges_e": {"Ga112": 1.64, "C114": 0.53, "O127": -1.22, "O128": -1.35, "H129": 0.69}, "gap_eV": {"r²SCAN+rVV10": 4.73, "HSE06-D3(BJ)": 5.69}, "dipole_e_Å": 0.07, "other_bonds_since_the_reactants": "Ga112–O128 formed, and O104–Ga112 parted"}, {"state": "the surface after the step", "is": "a minimum", "lengths_Å": {"Ga112–O127": 1.86, "C114–O127": 1.43, "Ga112–C114": 2.81}, "bonded_neighbours_Å": {"Ga112": "O98 1.83, O127 1.86, O105 2.14, C121 1.94", "C114": "H119 1.10, H118 1.10, O127 1.43, C113 1.51", "O127": "C114 1.43, Ga112 1.86"}, "bader_charges_e": {"Ga112": 1.66, "C114": 0.58, "O127": -1.21}, "gap_eV": {"r²SCAN+rVV10": 5.27, "HSE06-D3(BJ)": 6.18}, "band_edges_from_the_vacuum_eV": {"r²SCAN+rVV10": {"highest_filled": -6.65, "lowest_empty": -1.37}, "HSE06-D3(BJ)": {"highest_filled": -7.38, "lowest_empty": -1.2}}, "dipole_e_Å": 0.17, "other_bonds_since_the_reactants": "O105–Ga112 formed, and O104–Ga112 parted"}, {"state": "the leaving gas", "is": "a molecule of H₂O", "lengths_Å": {"H129–O128": 0.96}, "stiff_vibrations_per_cm": [1636, 3786, 3889], "bonded_neighbours_Å": {"O128": "H130 0.96, H129 0.96", "H129": "O128 0.96"}, "bader_charges_e": {"O128": -1.25, "H129": 0.62}, "homo_lumo_gap_eV": {"r²SCAN+rVV10": 7.19, "HSE06-D3(BJ)": 7.96}}]}, "structures": {"about": "Positions in Å of the reacting groups and the atoms that hold them, with the vacuum along +z. The slab is periodic in its plane, so two bonded atoms may be printed a cell apart. The minima and saddles are r²SCAN+rVV10's.", "the path's start": "O98 1.59 11.05 13.94; Ga112 0.61 11.52 15.42; C113 0.59 8.25 15.89; C114 -0.65 8.67 15.16; H118 -0.57 8.51 14.08; H119 -1.54 8.15 15.53; C121 1.46 11.65 17.15; O127 -0.88 10.10 15.37; O128 -0.49 12.88 14.81; H129 -1.65 10.37 14.84; H130 -0.66 12.66 13.88", "the saddle": "O98 1.61 11.18 13.87; Ga112 1.01 11.65 15.53; C113 0.70 8.29 15.98; C114 -0.51 9.09 15.54; H118 -0.60 9.07 14.45; H119 -1.43 8.67 15.96; C121 2.09 12.36 16.97; O127 -0.40 10.44 16.01; O128 -0.79 12.52 15.04; H129 -1.01 11.46 15.45; H130 -0.88 12.43 14.07", "the path's end": "O98 1.55 11.18 13.89; Ga112 0.87 11.23 15.59; C113 1.05 8.04 15.85; C114 -0.30 8.60 15.45; H118 -0.45 8.49 14.37; H119 -1.10 8.04 15.95; C121 1.91 11.96 17.06; O127 -0.44 9.96 15.83; O128 -0.92 12.32 15.14; H129 -1.35 11.44 15.34; H130 -0.95 12.37 14.16"}, "notes_on_the_results": {"doubts": ["At the path's start Ga112–C114 and O127–O128 parted already. No saddle was located for that, and one may lie higher.", "The barrier counts from the path's start, in which a bond has already changed, and which lies 3.66 eV below the whole adsorbed gas."]}, "run_times": ["search for the lowest product with the learned potential PET-MAD and D3(BJ), 2 runs (130 to 134 atoms): 920 to 928 s each on 16 vCPUs (AMD EPYC).", "first guesses at the step's saddles with the learned potential PET-MAD and D3(BJ), 2 runs (130 to 134 atoms): 602 to 637 s each on 16 vCPUs (AMD EPYC).", "relaxations with a learned potential, and not DFT, 3 runs (126 to 130 atoms): 47 to 70 s each on one shared H100.", "checks of the proposed structures with the learned potential PET-MAD and D3(BJ), 3 runs (130 to 134 atoms): 56 to 408 s each on 8 vCPUs (AMD EPYC, Intel Xeon).", "search for the step's paths with the learned potential PET-MAD and D3(BJ) (130 atoms): 22,224 s on 16 vCPUs (AMD EPYC).", "searches for saddles and their ends with a learned potential, and not DFT, 3 runs (130 atoms): 16 to 286 s each on one shared H100.", "single points of a molecule or a capped cluster in HSE06-D3(BJ), ωB97M-V, r²SCAN+rVV10, in a triple-zeta basis, in PySCF, 3 runs (3 to 26 atoms): 8 to 243 s each on 8 vCPUs (AMD EPYC).", "single points of a molecule or a capped cluster in HSE06-D3(BJ), ωB97M-V, r²SCAN+rVV10, in a triple-zeta basis, in PySCF, 4 runs (27 to 30 atoms): 178 to 244 s each on 16 vCPUs (AMD EPYC, Intel Xeon)."]}